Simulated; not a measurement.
{"formula": "CsInP2Se7", "space_group": "C2", "property": "relaxed structure and formation energy", "method": {"name": "r²SCAN+rVV10", "program": "dft"}, "notes": ["A learned potential took the relaxation's first steps, and DFT finished it. No distortion of lower symmetry was looked for, except any that an order of spins or orbitals brings, so the crystal may be unstable against one.", "The hull is built from a list of measured and predicted phases of these elements, in the same method. Most of those were relaxed by a learned potential and then loosely by DFT, which in a few left the potential's cell as it was.", "A label such as Se1 counts that element's sites, in the structure's order.", "The formation energy is relative to bcc Cs, fcc In, black P (measured enthalpies usually start from red P or else from white P, which lies higher) and trigonal Se.", "Our list of phases has no other structure of this formula, so none was compared.", "The gap in r²SCAN+rVV10 is typically 20 to 30% too narrow, by our tests."], "structure": {"cell": {"a": 9.321, "b": 10.39, "c": 6.832, "beta": 98.56}, "sites": [["Cs", "2a", 0, 0, 0], ["In", "2b", 0, 0.5994, 0.5], ["P", "4c", 0.196, 0.2531, 0.5887], ["Se", "2b", 0, 0.1186, 0.5], ["Se", "4c", 0.1338, 0.4187, 0.7537], ["Se", "4c", 0.1639, 0.6334, 0.199], ["Se", "4c", 0.1991, 0.7835, 0.6723]], "relaxed_in": "r²SCAN+rVV10", "before_relaxation": {"source": "a calculated one from the Open Quantum Materials Database", "space_group": "C2", "cell": {"a": 9.482, "b": 10.627, "c": 7.21, "beta": 98.59}, "sites": [["Cs", "2a", 0, 0, 0], ["In", "2b", 0, 0.5796, 0.5], ["P", "4c", 0.1985, 0.2349, 0.5821], ["Se", "2b", 0, 0.1052, 0.5], ["Se", "4c", 0.1421, 0.4015, 0.7394], ["Se", "4c", 0.1675, 0.6119, 0.2155], ["Se", "4c", 0.195, 0.7623, 0.6662]]}}, "values": {"formation_energy_eV_per_atom": -0.498, "energy_above_hull_meV_per_atom": 25, "cohesive_energy_eV_per_atom": 3.17, "band_gap_eV": 1.67, "gap_is_direct": true, "least_direct_gap_eV": 1.67, "density_g_per_cm3": 4.38, "volume_Å3_per_atom": 29.74, "magnetic_order": "none", "dimensions_of_bonding": 3, "is_polar": true, "nearest_neighbours_Å": {"P–Se": 2.18, "In–Se": 2.73, "Cs–Se": 3.63}, "neighbours": {"Cs": "12 Se at 3.63 to 4.44 Å [2 more Se at 4.89 Å]", "In": "6 Se (2 at 2.73, 2 at 2.76 and 2 at 2.80 Å) [InSe₆ octahedron, angles 80 to 108°]", "P": "4 Se (2 at 2.18, 1 at 2.19 and 1 at 2.31 Å)", "Se1": "2 P at 2.31 Å (105° apart) and 2 Cs at 3.63 Å", "Se2": "1 P at 2.18 Å, 1 In at 2.73 Å (P–Se–In 110°) and 1 Cs at 3.67 Å", "Se3": "1 P at 2.19 Å, 1 In at 2.76 Å (P–Se–In 85°) and 2 Cs at 3.85 and 4.25 Å", "Se4": "1 P at 2.18 Å, 1 In at 2.80 Å (P–Se–In 85°) and 2 Cs at 3.84 and 4.44 Å"}, "shortest_distances_of_other_pairs_Å": {"Cs–P": 4.44}, "lowest_mixture_of_other_formulas": [{"formula": "CsInP2Se6", "space_group": "P-1", "share_of_atoms": 0.909, "formation_energy_eV_per_atom": -0.575, "structure_is_by_analogy": true}, {"formula": "Se", "share_of_atoms": 0.091}], "energy_above_that_mixture_meV_per_atom": 25}, "notes_on_the_results": {"notes": ["Through its 6 Se, In shares edges with 2 P, and corners with 2 P. Through its 4 Se, P shares an edge with 1 In, and corners with 1 In and 1 P (P–Se–P 105°). That count leaves out Cs.", "No moments survive from a start with parallel spins.", "The band gap is direct, at a point near k = (0.19, 0, −0.23). The valence bands are as high at Γ, to within 0.01 eV. Here k is in the reciprocal axes of the conventional cell."], "on_the_method": {"known_error": "On compounds with a large volume per atom in our tests, it missed measured formation enthalpies by 0.06 eV per atom and volumes by 1.7% on average. Its competing phases and elements may have used any of our builds. Put on one zero, their energies agreed within 0.13 meV per atom in nine of ten, but about one magnetic run in fifty ended in another state."}}, "run_times": {"relaxation_and_ground_state": ["The learned potential PET-MAD, first guess at the structure, which DFT may not use (11 atoms): 12 s on 4 vCPUs (AMD EPYC).", "r²SCAN+rVV10 single point (11 atoms, 36 k-points, spin-polarised): 32 s on 4 vCPUs (Intel Xeon).", "r²SCAN+rVV10 single point (11 atoms, 120 k-points): 17 s on 16 vCPUs (Intel Xeon).", "r²SCAN+rVV10 relaxation (11 atoms, 36 k-points, 7 steps): 10 s on 16 vCPUs (AMD EPYC).", "r²SCAN+rVV10 single point with band energies, 3 runs (11 atoms, 36 k-points): from 16 s (bands at 76 k-points) to 28 s (bands at 50 k-points) on 16 vCPUs (Intel Xeon), summing to 66 s.", "r²SCAN+rVV10 single point with band energies (11 atoms, 36 k-points, bands at 10 k-points): 22 s on 4 vCPUs (Intel Xeon).", "Together these used 29 vCPU-minutes."]}}